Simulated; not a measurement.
{"material": "amorphous SiO₂/largely crystalline HfO₂ with an oxide layer of 50% Be and 50% Ge", "family": "dipole layers between amorphous silica and largely crystalline hafnia", "design": {"dopant": "Be", "codopant": "Ge", "share": 50}, "added_cations_1e14_per_cm2": {"Be": 3.63, "Ge": 3.63}, "method": "Learned potentials made this structure. NEP89 quenched the two films, and PET-MAD relaxed them, and then, with every mass set to 25 u, melted the middle of the stack at 5000 K, held it at 3200 K for 4.5 ps, cooled it to 1400 K in 9 ps and then to 100 K, and relaxed it. r²SCAN at 500 eV (PAW, Γ point, dipole correction) then relaxed it for up to 12 steps, towards 0.12 eV/Å. Atoms tagged 0 stayed where the potentials put them, and those tagged 2 moved as one body. The undoped stacks' and crystalline oxides' values were calculated beforehand in the DFT code, with the same PAW files. A threshold shift is the vacuum step of a blank, which is the same stack with a layer of HfO₂, less this stack's.", "check_against_measurements": "This method missed its check: for six elements, differences between mean shifts were 0.32 V off, where 0.25 was allowed and predicting no change gives 0.44. That supports a large change's direction, and not its size. The other quantities are unchecked. No measured shift was compared for Be. No measured shift was compared for Ge.", "limits": "There is no silicon channel, gate metal or fixed charge, and the layer was put at the interface by hand. The potentials have no explicit long-range electrostatics. PET-MAD's energies favour large dipoles more than r²SCAN's do, so it probably exaggerates differences between layers. The slab's free faces can set its gap. The melt's height is fixed by an assumed volume for each oxide, which the added thickness mostly repeats.", "note": "This is one small glass. Its step scatters from glass to glass by 0.6 to 1.2 V, depending on the layer, so only the mean of many is a prediction. A state's shares are as the DFT code divides it among the atoms, and another division would give other shares.", "zero_of_the_shifts": "The blank only adds HfO₂ to HfO₂, which should shift nothing, yet its vacuum step lies 0.26 ± 0.05 V from that of the stack with no layer, for an unknown cause. So the zero of these shifts is unsure by about that much, and those from the blank were mostly more negative than the measured ones.", "threshold_shift_of_all_cells_V": {"mean": 0.158, "standard_error": 0.072, "cells": 126, "mean_from_the_stack_with_no_layer": 0.423}, "r2SCAN": {"vacuum_step_hafnia_less_silica_eV": -2.395, "slab_gap_eV": 4.075, "highest_filled_state_shares": {"Si": 0.03, "O": 0.95, "Hf": 0.0, "Be": 0.02, "Ge": 0.0}, "lowest_empty_state_shares": {"Si": 0.06, "O": 0.59, "Hf": 0.09, "Be": 0.01, "Ge": 0.24}, "threshold_shift_V": 0.702, "largest_force_left_eV_per_angstrom": 0.097, "dopants": {"Be": {"effective_coordination_number": 2.75, "oxygen_bond_angstrom": 1.53, "share_of_its_oxygens_on_Si": 0.73, "share_of_its_oxygens_on_Hf": 0.36}, "Ge": {"effective_coordination_number": 3.89, "oxygen_bond_angstrom": 1.749, "share_of_its_oxygens_on_Si": 0.73, "share_of_its_oxygens_on_Hf": 0.27}}, "Si_O_Si_bridges": 36, "oxygens_on_one_Si": 24, "O_O_bonds": 0}, "structure_from_the_learned_potentials": {"cell_angstrom": [10.5, 10.5, 28.0], "elements": "Si O O O O O Si O O O O O Si Si O Si O O O Si O O O Si O Si Si Si O O Si Si O Si Si Si O O O Si Si O Si O O Si O O O O O Si O Si O O O O Si O Si O Si O O O O O O O O O O O O O O O Hf Hf O O O O O Hf Hf Hf Hf O O O O O O O Hf O Hf Hf O Hf O Hf Hf O O O O O Hf O O O O O O Hf O O O Hf O O Hf Hf O Hf O O Hf O Hf Hf O Hf O O O O O O Hf Hf O O Be O O Ge O Ge O O Be Be O Be O Ge O Ge O O", "tags": "11011111001111111000010010000111011000100000100000101010101000101110011111122212122121211121221121222221222111211212211212111112221221221112221111111111111111111111", "positions_angstrom": [[0.54, 1.533, 11.52], [1.241, 4.844, 12.747], [5.498, 1.942, 7.64], [5.622, 6.851, 14.104], [7.282, 2.331, 11.833], [3.463, 7.895, 9.67], [2.457, 6.766, 9.265], [1.163, 3.124, 15.308], [8.62, 5.064, 6.54], [3.021, 6.167, 7.846], [2.103, 1.969, 11.434], [6.966, 4.892, 11.347], [6.531, 8.748, 10.784], [7.312, 3.757, 12.473], [3.686, 4.237, 12.265], [3.176, 5.314, 16.25], [7.532, 7.513, 10.964], [2.45, 4.68, 5.637], [6.457, 4.384, 7.869], [3.416, 8.642, 6.101], [3.221, 0.674, 7.28], [8.244, 5.788, 9.127], [1.993, 8.897, 6.897], [6.089, 3.212, 6.818], [0.152, 7.701, 16.72], [8.752, 9.887, 7.162], [2.376, 6.126, 6.331], [6.188, 8.374, 7.652], [5.011, 3.895, 5.814], [3.99, 1.575, 9.723], [2.552, 5.384, 12.032], [3.465, 1.138, 11.173], [9.232, 0.253, 5.862], [7.989, 5.988, 10.704], [9.261, 6.9, 13.024], [0.744, 7.982, 7.424], [3.233, 3.182, 7.632], [9.786, 8.64, 7.334], [0.998, 7.447, 8.94], [7.53, 5.58, 7.656], [8.826, 3.444, 6.441], [0.48, 1.343, 7.48], [0.002, 1.269, 5.92], [3.533, 9.895, 5.071], [2.331, 5.647, 10.454], [3.462, 3.5, 6.033], [7.404, 2.807, 5.97], [4.726, 8.61, 7.034], [8.807, 0.345, 8.481], [3.287, 2.171, 5.126], [7.992, 7.497, 13.76], [3.953, 1.818, 8.182], [3.306, 10.079, 11.279], [2.821, 0.724, 5.674], [10.337, 2.405, 12.654], [9.991, 2.781, 5.513], [4.599, 1.678, 12.231], [9.069, 2.975, 7.983], [5.685, 5.274, 14.669], [6.768, 6.92, 7.234], [9.789, 1.638, 8.54], [0.836, 6.633, 6.493], [9.899, 0.481, 15.637], [7.237, 9.408, 6.988], [5.117, 8.242, 11.585], [10.353, 1.738, 10.06], [4.15, 4.884, 14.984], [3.229, 7.18, 5.42], [1.272, 0.677, 5.159], [9.226, 5.86, 11.759], [6.948, 10.154, 11.318], [6.104, 8.719, 9.226], [3.799, 6.613, 16.945], [3.458, 5.428, 19.36], [3.254, 3.906, 17.143], [10.012, 5.462, 22.88], [1.955, 5.468, 22.919], [7.523, 3.72, 21.111], [2.241, 2.023, 16.477], [0.807, 0.212, 22.5], [10.14, 8.066, 12.348], [10.049, 3.711, 20.923], [1.956, 8.961, 22.92], [6.64, 9.102, 15.662], [4.757, 5.474, 22.861], [10.392, 0.132, 18.876], [3.387, 8.966, 21.385], [4.629, 3.858, 18.817], [5.213, 0.234, 15.104], [3.543, 9.008, 19.28], [4.758, 1.973, 22.863], [9.614, 9.942, 14.443], [10.049, 7.214, 20.923], [4.798, 7.218, 20.903], [9.148, 0.064, 17.094], [8.976, 1.903, 19.234], [8.64, 5.469, 21.407], [6.465, 3.348, 18.12], [8.64, 1.969, 21.407], [0.807, 7.214, 22.502], [7.525, 7.221, 21.112], [6.048, 0.222, 22.495], [4.757, 8.971, 22.859], [4.718, 0.079, 18.703], [0.809, 3.713, 22.502], [2.269, 0.214, 21.102], [4.797, 3.717, 20.907], [5.786, 8.598, 18.324], [0.724, 5.504, 18.506], [3.978, 0.488, 16.828], [6.05, 3.72, 22.494], [6.546, 1.636, 15.933], [8.827, 5.383, 19.323], [7.197, 5.471, 22.924], [0.984, 2.051, 18.219], [2.272, 3.717, 21.105], [10.012, 8.97, 22.879], [10.2, 7.251, 18.636], [8.98, 1.798, 15.324], [1.959, 1.963, 22.919], [8.813, 9.114, 19.232], [6.05, 7.221, 22.492], [8.962, 3.771, 17.297], [6.676, 0.434, 18.266], [7.523, 5.279, 17.717], [10.326, 3.794, 18.805], [0.818, 8.967, 18.912], [3.388, 1.966, 21.388], [7.2, 1.973, 22.929], [7.521, 0.223, 21.113], [7.796, 2.009, 17.471], [7.197, 8.972, 22.925], [3.388, 5.468, 21.387], [7.519, 9.066, 17.579], [2.269, 7.216, 21.1], [8.639, 8.972, 21.406], [0.96, 0.542, 15.993], [3.911, 1.961, 19.19], [3.856, 2.031, 14.736], [4.796, 0.219, 20.906], [10.017, 1.963, 22.876], [10.048, 0.21, 20.92], [4.402, 7.181, 18.767], [10.462, 3.902, 13.889], [10.098, 6.17, 14.281], [3.092, 6.782, 12.755], [6.847, 0.903, 12.182], [5.856, 5.7, 18.692], [0.598, 10.491, 12.044], [0.293, 9.344, 13.28], [6.665, 0.743, 13.739], [4.411, 7.818, 13.161], [8.256, 7.175, 17.534], [1.778, 5.71, 15.571], [3.837, 8.837, 10.69], [7.524, 1.53, 14.737], [4.308, 9.255, 14.086], [6.9, 7.947, 14.633], [6.738, 5.279, 15.83], [0.79, 7.116, 15.264], [5.913, 3.97, 13.576], [4.27, 3.005, 13.328], [1.448, 8.46, 14.313], [8.43, 4.076, 13.578]]}, "structure_after_r2SCAN": {"cell_angstrom": [10.5, 10.5, 28.0], "elements": "Si O O O O O Si O O O O O Si Si O Si O O O Si O O O Si O Si Si Si O O Si Si O Si Si Si O O O Si Si O Si O O Si O O O O O Si O Si O O O O Si O Si O Si O O O O O O O O O O O O O O O Hf Hf O O O O O Hf Hf Hf Hf O O O O O O O Hf O Hf Hf O Hf O Hf Hf O O O O O Hf O O O O O O Hf O O O Hf O O Hf Hf O Hf O O Hf O Hf Hf O Hf O O O O O O Hf Hf O O Be O O Ge O Ge O O Be Be O Be O Ge O Ge O O", "tags": "11011111001111111000010010000111011000100000100000101010101000101110011111122212122121211121221121222221222111211212211212111112221221221112221111111111111111111111", "positions_angstrom": [[0.542, 1.64, 11.51], [1.266, 4.918, 12.734], [5.498, 1.942, 7.64], [5.599, 6.959, 14.013], [7.313, 2.385, 11.891], [3.431, 7.951, 9.659], [2.457, 6.8, 9.245], [1.103, 3.228, 15.3], [8.62, 5.064, 6.54], [3.021, 6.167, 7.846], [2.108, 2.062, 11.428], [6.973, 4.946, 11.343], [6.532, 8.802, 10.762], [7.316, 3.831, 12.483], [3.727, 4.354, 12.228], [3.14, 5.443, 16.177], [7.513, 7.555, 10.961], [2.45, 4.68, 5.637], [6.457, 4.384, 7.869], [3.416, 8.642, 6.101], [3.221, 0.674, 7.28], [8.247, 5.812, 9.12], [1.993, 8.897, 6.897], [6.089, 3.212, 6.818], [0.106, 7.805, 16.671], [8.752, 9.887, 7.162], [2.376, 6.126, 6.331], [6.188, 8.374, 7.652], [5.011, 3.895, 5.814], [4.003, 1.592, 9.725], [2.558, 5.465, 11.997], [3.451, 1.197, 11.172], [9.232, 0.253, 5.862], [7.989, 6.038, 10.687], [9.238, 7.013, 12.97], [0.744, 7.982, 7.424], [3.233, 3.182, 7.632], [9.786, 8.64, 7.334], [0.987, 7.453, 8.939], [7.53, 5.58, 7.656], [8.826, 3.444, 6.441], [0.48, 1.343, 7.48], [0.002, 1.269, 5.92], [3.533, 9.895, 5.071], [2.34, 5.679, 10.422], [3.462, 3.5, 6.033], [7.404, 2.807, 5.97], [4.726, 8.61, 7.034], [8.807, 0.345, 8.481], [3.287, 2.171, 5.126], [7.98, 7.604, 13.73], [3.953, 1.818, 8.182], [3.268, 10.137, 11.28], [2.821, 0.724, 5.674], [10.338, 2.531, 12.63], [9.991, 2.781, 5.513], [4.582, 1.748, 12.228], [9.069, 2.975, 7.983], [5.658, 5.394, 14.594], [6.768, 6.92, 7.234], [9.789, 1.638, 8.54], [0.836, 6.633, 6.493], [9.833, 0.582, 15.6], [7.237, 9.408, 6.988], [5.101, 8.346, 11.555], [10.352, 1.787, 10.053], [4.128, 5.009, 14.931], [3.229, 7.18, 5.42], [1.272, 0.677, 5.159], [9.242, 5.947, 11.728], [6.968, 10.21, 11.28], [6.086, 8.742, 9.218], [3.736, 6.759, 16.865], [3.36, 5.577, 19.294], [3.194, 4.048, 17.08], [9.897, 5.612, 22.815], [1.84, 5.618, 22.854], [7.408, 3.87, 21.046], [2.181, 2.136, 16.465], [0.692, 0.362, 22.435], [10.104, 8.191, 12.295], [9.934, 3.862, 20.858], [1.841, 9.111, 22.855], [6.572, 9.193, 15.616], [4.642, 5.624, 22.796], [10.288, 0.285, 18.816], [3.272, 9.116, 21.32], [4.539, 4.009, 18.755], [5.13, 0.336, 15.042], [3.434, 9.153, 19.216], [4.643, 2.123, 22.798], [9.578, 10.025, 14.418], [9.934, 7.364, 20.858], [4.683, 7.368, 20.838], [9.058, 0.179, 17.042], [8.862, 2.052, 19.172], [8.525, 5.62, 21.342], [6.364, 3.501, 18.03], [8.525, 2.12, 21.342], [0.692, 7.364, 22.437], [7.41, 7.372, 21.047], [5.933, 0.372, 22.43], [4.642, 9.121, 22.794], [4.631, 0.216, 18.645], [0.694, 3.863, 22.437], [2.154, 0.364, 21.037], [4.682, 3.867, 20.842], [5.685, 8.75, 18.288], [0.614, 5.65, 18.48], [3.9, 0.598, 16.776], [5.935, 3.871, 22.43], [6.464, 1.746, 15.861], [8.711, 5.521, 19.266], [7.082, 5.621, 22.859], [0.885, 2.208, 18.195], [2.157, 3.867, 21.04], [9.897, 9.12, 22.814], [10.096, 7.4, 18.578], [8.907, 1.886, 15.264], [1.844, 2.113, 22.854], [8.703, 9.258, 19.182], [5.935, 7.371, 22.427], [8.866, 3.916, 17.228], [6.582, 0.583, 18.21], [7.426, 5.428, 17.657], [10.214, 3.943, 18.744], [0.704, 9.119, 18.862], [3.274, 2.116, 21.323], [7.085, 2.123, 22.864], [7.406, 0.373, 21.048], [7.697, 2.159, 17.398], [7.082, 9.123, 22.86], [3.273, 5.619, 21.322], [7.411, 9.205, 17.526], [2.154, 7.367, 21.035], [8.524, 9.122, 21.341], [0.885, 0.66, 15.997], [3.802, 2.108, 19.115], [3.797, 2.154, 14.701], [4.681, 0.37, 20.841], [9.902, 2.113, 22.811], [9.933, 0.36, 20.855], [4.295, 7.331, 18.699], [10.448, 4.028, 13.86], [10.094, 6.294, 14.218], [3.051, 6.886, 12.704], [6.879, 0.941, 12.165], [5.755, 5.847, 18.628], [0.603, 10.613, 12.058], [0.264, 9.447, 13.25], [6.631, 0.749, 13.705], [4.36, 7.925, 13.109], [8.18, 7.324, 17.481], [1.737, 5.819, 15.504], [3.833, 8.93, 10.633], [7.459, 1.58, 14.689], [4.232, 9.344, 14.054], [6.869, 8.048, 14.584], [6.698, 5.447, 15.766], [0.762, 7.235, 15.218], [5.903, 4.048, 13.562], [4.249, 3.101, 13.289], [1.426, 8.578, 14.281], [8.418, 4.208, 13.582]]}, "run_times": ["melt and quench of 2 cells with the learned potential PET-MAD, 64 runs (164 atoms): 3,076 to 6,267 s each on 4 vCPUs (AMD EPYC).", "r²SCAN relaxation, 128 runs (164 atoms): 103 to 547 s each on 16 vCPUs (AMD EPYC, Intel Xeon).", "HSE06 single point, 4 runs (164 atoms): 415 to 1,285 s each on 16 vCPUs (AMD EPYC, Intel Xeon)."]}